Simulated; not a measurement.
{"material": "amorphous Ga₀.₆Ba₀.₄O₁.₃ on 4H-SiC", "family": "amorphous insulators on GaN and silicon carbide", "design": {"channel": "4H-SiC", "host": "Ga", "guest": "Ba", "share": 0.4, "nitrogen": 0}, "what": "one cell of amorphous Ga₀.₆Ba₀.₄O₁.₃", "formula": "Ba19Ga28O61", "method": "Quenched from the melt with the learned potential PET-MAD, which also gave the vibrations, and relaxed with its cell in r²SCAN (our DFT code). The gap with vibrations is from one snapshot, so its difference from the gap at rest is noisy. A gap is at Γ. It passes over one filled level for every 20 anions, and up to as many empty ones that are spread over fewer than ten atoms. The optical permittivity is from r²SCAN in VASP.", "check_against_measurements": {"summary": "Barriers for holes were compared with 18 photoemission values from three groups, mostly of simple oxides on GaN. A change of insulator within one group's values was 0.63 eV off, against 1.03 eV for predicting no change, but among the metal oxides alone it was hardly better than predicting no change. Barriers for electrons failed the same check (1.6 eV off, no better than no change), and oxynitrides, the interface's own dipole and the other properties are unchecked.", "properties": {"barrier for holes": {"bar": "missed, with an error in a change of 0.63 eV, where 0.5 was allowed and predicting no change gives 1.03", "least_change_taken_as_resolved": "0.65 eV"}}, "failed": {"barrier for electrons": "an error in a change of 1.63 eV, against a bar of 0.50 and 1.60 for predicting no change"}}, "known_limit": "Against 12 measured cases on GaN and SiC, ten of this method's conduction edges were within about 0.8 eV, as often high as low. MgO's was about 3 eV too low, and that of an oxide of Al and Ti 1.5 eV too high. So a change in the barrier for electrons between insulators was no better than predicting none.", "caveats": ["By our own rule, a cell is partly crystallised if its cations' strongest Bragg peak is over half a perfect crystal's. Glassy ones have 0.15 to 0.4 of it, and some lie between.", "The hybrid's gaps of these glasses can miss those of real films by about 2 eV either way. Silica's is 9.9 eV against a measured 8.9 (Afanas'ev and Stesmans, 2000), and MgO's barriers on GaN are 2.3 eV for holes and 0.1 for electrons, against a measured 1.2 and 2.8 (Supardan and colleagues, 2019)."], "quench_ps": 13.8, "partly_crystallised": false, "density_g_cm3": 4.763, "optical_permittivity_zz": 3.099, "gap_ev": {"r2scan": 3.13, "hse06": 4.143, "dielectric_dependent_pbe0": 5.54, "dielectric_dependent_pbe0_with_vibrations": 5.333}, "cations": {"Ba": {"anions_around": 5.895, "median_bond_angstrom": 2.732}, "Ga": {"anions_around": 4.107, "median_bond_angstrom": 1.858}}, "largest_force_left_ev_angstrom": 0.032, "structure_from_learned_potential": {"lattice_angstrom": [[12.454, 0.0, 0.0], [0.0, 12.454, 0.0], [0.0, 0.0, 12.454]], "sites_fractional": [["Ga", 0.8048, 0.068, 0.3923], ["O", 0.0624, 0.3821, 0.6802], ["O", 0.7849, 0.942, 0.8867], ["Ga", 0.0233, 0.8256, 0.6758], ["Ba", 0.3045, 0.2931, 0.0086], ["Ga", 0.1888, 0.0961, 0.761], ["O", 0.4263, 0.64, 0.5682], ["Ga", 0.6211, 0.4547, 0.4331], ["Ba", 0.2862, 0.9064, 0.5475], ["O", 0.5862, 0.8614, 0.2442], ["Ba", 0.5226, 0.7972, 0.6996], ["O", 0.6119, 0.2665, 0.9857], ["Ga", 0.9238, 0.3828, 0.7441], ["Ba", 0.6209, 0.0897, 0.8799], ["Ba", 0.2014, 0.5898, 0.6688], ["Ba", 0.5948, 0.774, 0.0492], ["Ga", 0.1293, 0.3536, 0.8089], ["Ga", 0.049, 0.6277, 0.2551], ["Ba", 0.0378, 0.2623, 0.2697], ["O", 0.7364, 0.7973, 0.482], ["O", 0.5705, 0.4094, 0.1845], ["O", 0.8758, 0.8633, 0.6628], ["O", 0.7929, 0.7956, 0.0796], ["Ga", 0.3791, 0.9684, 0.8658], ["O", 0.3241, 0.4282, 0.5767], ["O", 0.6542, 0.1793, 0.2161], ["Ba", 0.9372, 0.921, 0.0124], ["O", 0.1703, 0.7107, 0.2305], ["O", 0.4925, 0.8862, 0.5146], ["O", 0.5869, 0.0153, 0.0819], ["O", 0.7776, 0.9926, 0.2699], ["O", 0.4558, 0.1254, 0.5252], ["O", 0.4345, 0.841, 0.9095], ["O", 0.51, 0.0383, 0.3224], ["Ga", 0.0309, 0.2294, 0.9665], ["O", 0.2928, 0.562, 0.3651], ["Ga", 0.7745, 0.8533, 0.7738], ["O", 0.4819, 0.4811, 0.3798], ["O", 0.9931, 0.3642, 0.8886], ["Ba", 0.3122, 0.7629, 0.0819], ["O", 0.7184, 0.5815, 0.1072], ["Ga", 0.7742, 0.5866, 0.8236], ["O", 0.1672, 0.7399, 0.9461], ["Ga", 0.8364, 0.6576, 0.0627], ["Ga", 0.6374, 0.0183, 0.2222], ["Ga", 0.4451, 0.0617, 0.0854], ["O", 0.013, 0.6865, 0.6115], ["Ga", 0.4459, 0.9107, 0.2688], ["O", 0.8832, 0.0167, 0.5077], ["Ba", 0.0777, 0.5533, 0.9926], ["O", 0.4054, 0.0899, 0.9467], ["O", 0.4712, 0.6462, 0.1852], ["Ba", 0.8076, 0.7851, 0.2885], ["O", 0.7961, 0.3727, 0.2033], ["O", 0.0934, 0.4877, 0.2407], ["Ga", 0.7658, 0.9173, 0.5608], ["O", 0.2257, 0.4454, 0.8606], ["O", 0.3589, 0.8174, 0.3417], ["O", 0.6455, 0.4638, 0.5746], ["O", 0.0935, 0.1182, 0.4212], ["O", 0.2023, 0.723, 0.4778], ["O", 0.0607, 0.884, 0.5306], ["Ba", 0.6968, 0.2424, 0.5866], ["O", 0.1851, 0.7986, 0.7029], ["O", 0.1371, 0.2072, 0.85], ["O", 0.3697, 0.9533, 0.1503], ["Ga", 0.5721, 0.2644, 0.1224], ["O", 0.6604, 0.5022, 0.854], ["Ba", 0.5452, 0.7163, 0.4025], ["Ga", 0.74, 0.2713, 0.294], ["Ga", 0.4371, 0.1338, 0.6741], ["Ga", 0.7028, 0.4874, 0.2147], ["O", 0.9774, 0.6818, 0.3753], ["O", 0.9331, 0.1264, 0.9645], ["Ba", 0.514, 0.4354, 0.7311], ["Ga", 0.38, 0.5262, 0.487], ["O", 0.8753, 0.5988, 0.9346], ["Ba", 0.4306, 0.2492, 0.3498], ["O", 0.0192, 0.8803, 0.818], ["Ba", 0.9077, 0.0767, 0.7639], ["O", 0.3345, 0.4397, 0.1723], ["O", 0.2282, 0.9784, 0.847], ["O", 0.6855, 0.0423, 0.484], ["Ba", 0.186, 0.2701, 0.543], ["Ga", 0.2314, 0.4512, 0.2799], ["O", 0.2946, 0.1702, 0.6927], ["Ba", 0.8185, 0.6174, 0.5577], ["O", 0.1118, 0.2729, 0.0767], ["O", 0.7013, 0.5508, 0.3497], ["Ga", 0.0336, 0.0302, 0.5156], ["O", 0.8647, 0.5142, 0.7279], ["O", 0.5405, 0.2249, 0.723], ["O", 0.4385, 0.9948, 0.7317], ["O", 0.4379, 0.2002, 0.1449], ["Ga", 0.0583, 0.7409, 0.4812], ["O", 0.7223, 0.7152, 0.7682], ["O", 0.6835, 0.9386, 0.6854], ["O", 0.0873, 0.0703, 0.6546], ["Ga", 0.2615, 0.7067, 0.3448], ["Ga", 0.54, 0.0148, 0.4716], ["Ba", 0.7733, 0.381, 0.9737], ["O", 0.6412, 0.3137, 0.396], ["O", 0.8467, 0.2053, 0.3693], ["O", 0.9596, 0.654, 0.1432], ["Ga", 0.1609, 0.84, 0.8425], ["O", 0.2261, 0.3222, 0.347], ["O", 0.8366, 0.269, 0.732], ["Ga", 0.4568, 0.5078, 0.22]]}, "structure_after_r2scan": {"lattice_angstrom": [[12.603, -0.056, -0.06], [-0.056, 12.055, -0.02], [-0.06, -0.02, 12.706]], "sites_fractional": [["Ga", 0.8044, 0.0698, 0.3968], ["O", 0.0656, 0.3851, 0.6823], ["O", 0.7864, 0.9418, 0.8823], ["Ga", 0.0217, 0.819, 0.6731], ["Ba", 0.306, 0.2945, 0.0105], ["Ga", 0.1891, 0.0954, 0.7577], ["O", 0.4235, 0.644, 0.5689], ["Ga", 0.6217, 0.4576, 0.4315], ["Ba", 0.2888, 0.903, 0.5487], ["O", 0.5856, 0.86, 0.2469], ["Ba", 0.5243, 0.7979, 0.7002], ["O", 0.6149, 0.2643, 0.9928], ["Ga", 0.928, 0.3856, 0.744], ["Ba", 0.62, 0.0901, 0.8798], ["Ba", 0.2039, 0.5849, 0.6684], ["Ba", 0.5952, 0.7768, 0.0532], ["Ga", 0.1325, 0.3546, 0.8083], ["Ga", 0.049, 0.6284, 0.2525], ["Ba", 0.0408, 0.255, 0.2674], ["O", 0.7331, 0.7988, 0.4808], ["O", 0.5665, 0.4108, 0.1887], ["O", 0.8729, 0.8503, 0.6604], ["O", 0.7952, 0.8014, 0.0849], ["Ga", 0.3784, 0.9661, 0.8645], ["O", 0.3251, 0.4265, 0.5724], ["O", 0.6535, 0.1784, 0.2192], ["Ba", 0.937, 0.9191, 0.0059], ["O", 0.171, 0.7127, 0.2283], ["O", 0.4943, 0.8882, 0.5216], ["O", 0.5883, 0.0117, 0.0847], ["O", 0.7753, 0.9912, 0.2773], ["O", 0.4566, 0.1305, 0.5273], ["O", 0.4333, 0.8356, 0.9085], ["O", 0.5083, 0.0387, 0.3263], ["Ga", 0.0344, 0.231, 0.9642], ["O", 0.296, 0.5621, 0.3626], ["Ga", 0.7746, 0.8519, 0.7706], ["O", 0.4825, 0.4837, 0.381], ["O", 0.997, 0.367, 0.8849], ["Ba", 0.3112, 0.756, 0.0761], ["O", 0.7158, 0.5862, 0.1086], ["Ga", 0.7731, 0.5841, 0.8248], ["O", 0.1621, 0.7401, 0.9456], ["Ga", 0.8357, 0.6591, 0.0642], ["Ga", 0.6376, 0.0164, 0.2253], ["Ga", 0.4484, 0.0585, 0.0832], ["O", 0.0162, 0.6769, 0.6056], ["Ga", 0.4458, 0.909, 0.2677], ["O", 0.8814, 0.0205, 0.5131], ["Ba", 0.0744, 0.5507, 0.9935], ["O", 0.4079, 0.0886, 0.9477], ["O", 0.4687, 0.6511, 0.1839], ["Ba", 0.8027, 0.7775, 0.2898], ["O", 0.7914, 0.3749, 0.2022], ["O", 0.0942, 0.484, 0.2439], ["Ga", 0.7654, 0.9193, 0.5617], ["O", 0.2286, 0.449, 0.8605], ["O", 0.3594, 0.8215, 0.347], ["O", 0.6434, 0.4718, 0.5709], ["O", 0.0899, 0.1161, 0.4218], ["O", 0.2011, 0.7227, 0.4725], ["O", 0.0585, 0.8815, 0.5345], ["Ba", 0.6938, 0.2452, 0.5912], ["O", 0.1833, 0.7946, 0.7029], ["O", 0.1387, 0.2048, 0.8503], ["O", 0.3732, 0.9478, 0.1483], ["Ga", 0.5727, 0.2639, 0.1254], ["O", 0.664, 0.4915, 0.853], ["Ba", 0.5451, 0.72, 0.4083], ["Ga", 0.7414, 0.2724, 0.2958], ["Ga", 0.4363, 0.1359, 0.6731], ["Ga", 0.6978, 0.4905, 0.2144], ["O", 0.9788, 0.6833, 0.3701], ["O", 0.9315, 0.1307, 0.9621], ["Ba", 0.5144, 0.4423, 0.7273], ["Ga", 0.3795, 0.528, 0.485], ["O", 0.8704, 0.5999, 0.9372], ["Ba", 0.431, 0.2491, 0.348], ["O", 0.0188, 0.8779, 0.8115], ["Ba", 0.9098, 0.0772, 0.7626], ["O", 0.3332, 0.439, 0.1747], ["O", 0.2297, 0.9774, 0.8443], ["O", 0.6847, 0.0476, 0.4844], ["Ba", 0.1851, 0.2706, 0.5409], ["Ga", 0.2315, 0.4483, 0.2799], ["O", 0.2941, 0.1687, 0.6887], ["Ba", 0.8169, 0.6218, 0.5624], ["O", 0.1135, 0.2777, 0.0731], ["O", 0.6986, 0.5564, 0.3469], ["Ga", 0.0311, 0.0307, 0.5185], ["O", 0.8666, 0.5194, 0.7304], ["O", 0.5393, 0.2286, 0.7247], ["O", 0.439, 0.9946, 0.7345], ["O", 0.4391, 0.1994, 0.1445], ["Ga", 0.0588, 0.7365, 0.4789], ["O", 0.7155, 0.7124, 0.769], ["O", 0.6888, 0.9448, 0.6845], ["O", 0.0862, 0.0747, 0.6539], ["Ga", 0.2599, 0.7099, 0.3422], ["Ga", 0.54, 0.0186, 0.4722], ["Ba", 0.7773, 0.3763, 0.978], ["O", 0.6455, 0.3128, 0.398], ["O", 0.8507, 0.209, 0.3675], ["O", 0.9595, 0.648, 0.1411], ["Ga", 0.1582, 0.8373, 0.8392], ["O", 0.2272, 0.3157, 0.3461], ["O", 0.8403, 0.2693, 0.7268], ["Ga", 0.4541, 0.5104, 0.2237]]}, "run_times": ["r²SCAN and HSE06 on the channel's crystal in our DFT code (8 atoms): 8 s on 16 vCPUs (Intel Xeon).", "melt, quench and vibrations of the glass with PET-MAD, 6 runs (108 atoms): 1,372 to 1,955 s each on 4 vCPUs (AMD EPYC).", "r²SCAN relaxation of the glass in our DFT code, 6 runs (108 atoms): 368 to 705 s each on 16 vCPUs (Intel Xeon).", "levels of the glass in our DFT code, once with HSE06 and twice with dielectric-dependent PBE0, 6 runs (108 atoms): 578 to 1,204 s each on 16 vCPUs (Intel Xeon).", "melt and quench of the insulator on the channel with PET-MAD, 10 runs (279 atoms): 1,288 to 1,830 s each on 16 vCPUs (AMD EPYC).", "r²SCAN relaxation of the stack in our DFT code, 10 runs (375 atoms): 251 to 563 s each on 16 vCPUs (Intel Xeon)."]}